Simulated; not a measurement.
{"title": "A matched pair for the selective deposition of HfO₂: HfCl₄, with ethanedithiol as the inhibitor, on Cu(111) and on HfO₂", "precursor": "HfCl₄ [hafnium tetrachloride]", "inhibitor": "ethanedithiol [1,2-ethanedithiol]", "series": ["Selective deposition: HfCl₄ [hafnium tetrachloride], after each inhibitor, on two surfaces. The first is bare Cu(111), and the second is amorphous HfO₂ with 6.7 OH per nm²"], "method": "Plane-wave PAW DFT, on periodic slabs. Learned potentials quenched any glass and proposed the poses and paths, and r²SCAN+rVV10 refined the lowest, so it gives the structures, bond lengths and charges. The other functionals' energies are single points on those structures, with hybrids only where the slab has a gap. A lower pose or path may exist, and only a few sorts of first reaction were searched. On a layer those were up to three sorts at what is left of the surface, and one attack on the inhibitor.", "known_errors": "Such calculations failed our test of whether they predict a measured selectivity. A kinetic rule, which we fixed beforehand, turned their energies into a call of growth on one surface, on the other, or with no selectivity. It was right for 22 of 50 published cases (44%), where always saying “no selectivity” is right for 25. Of the 25 selective cases it got 6 and had 3 backwards, and it called 9 of the other 25 selective. Where all the functionals agreed it was right for 19 of 38. On 24 further cases it got 11, as does that same guess. This tests the slabs, the energies and that rule together, and says nothing of any one energy's accuracy. The simpler comparisons of rates that are given here weren't tested themselves, and neither they nor the methods' agreement should be read as a forecast of whether or where a film grows. Each surface is one small, ideal patch, which is taken to stay as it is. A rate is that of the most reactive site that was found, however scarce, so a face with few such sites can seem as reactive as one with many. Steps, grain boundaries, dirt, later reactions, the precursor's decomposition in the gas and the growth of nuclei are left out, so a ratio of first steps' rates isn't a film's selectivity. This method's transition states missed our check against measurements: r²SCAN+rVV10 put 18 of 19, mostly of small molecules on silicon and metals, lower against the gas than experiments do, and was off by 0.38 eV on average (76% of their mean size, or 3.7 decades in a rate at 250 °C), and rev-vdW-DF2 by 0.30 eV (59%). A second check judged r²SCAN+rVV10's mean errors by pass marks that we fixed beforehand. Its measurements are mostly of small molecules, and its desorptions mostly of weakly bound ones, near 200 K. The 55 free-energy barriers to desorption from metals were 22% off, mostly too high, which passes, but is no better than guessing one value for all (rev-vdW-DF2 was 30% off, mostly too low, and misses). Without Au and Ag r²SCAN+rVV10's error is 32%, which would miss. The 31 on bare oxides and graphite were 18% off, which passes (rev-vdW-DF2 was 29% off, and misses). The 20 prefactors of desorption were 1.5 decades off, mostly too high, which only just passes, but is no better than guessing one value for all. The 16 free-energy barriers to a first reaction on metals were 26% off, mostly too low, which misses (rev-vdW-DF2 was 26% off, mostly too low, and misses). The 14 free-energy barriers to a layer's decomposition on metals were 51% off, mostly too high, which misses, and is no better than guessing one value for all (rev-vdW-DF2 was 50% off, and misses). The worst was four times too high, in a perfect layer that left its fragments no free site, and 3 more layers gave no value. The 10 chances that a precursor reacts at a collision were 4.2 decades off, too high in 8, which misses, and is no better than guessing one value for all (rev-vdW-DF2 was 4.0 decades off, too high in 8, and misses). About half of those references are our estimates from the dose that saturates a face, whereas the calculation is for its best site. The 12 chances that H₂ or CH₄ reacts at a collision with a metal were 1.6 decades off, too high in 12, which passes (rev-vdW-DF2 was 1.0 decades off, too high in 10, and passes). The 43 full layers' densities were 27% off, which misses. On metals the outcome was right for 42 of 43 molecules that react on heating, and 18 of 27 that leave whole, which misses. Another 5 of its slowest cases hadn't ended. No rate was checked for a precursor of Mo, Ru or Hf, on a native oxide, or for any precursor on a layer.", "definitions": "Energies are electronic ones, in eV, with no zero-point term. A binding energy, a top and a reaction energy count from the surface and the molecule apart, and are negative where they lie lower. A reaction's top is its highest saddle, or what stands in for one, and its products may lie higher still. Its barrier is that top above the whole molecule's bound state, as it's given. No barrier was searched between that state and the gas or a path's start, so the desorption barrier is taken as the binding's size. A reaction's values are those of the site where its path was followed, and its product may lie lower at another. A table of the fastest reaction's rates takes each method's own fastest at each temperature. But on a layer each reaction's way in from the gas was followed too, and gives the top where it's the harder step. A layer's loss counts from the intact layer, with any co-reactant apart. It's that of one of the better-held molecules, so a weaker one may go sooner, and the last ones later. A method that has no value for it is given r²SCAN+rVV10's in the fates. Those and the uptakes are a freshly dosed layer's, before any co-reactant. A star marks what is bound to the surface, and ·H a molecule or ligand that has taken up a hydrogen.", "rates": {"about": "Rates are by transition-state theory, from each named method's energies on r²SCAN+rVV10's structures, with a value for each temperature. The spread is the range of the methods' logarithms. rev-vdW-DF2 and optB88-vdW are close kin, so their agreement shows little. Gases are ideal, with their translation, rigid rotation, symmetry number and spin. Calculated vibrations are r²SCAN+rVV10's harmonic ones, of the whole molecule and of the surface's light atoms that it engages. A small imaginary one counts as real, and any under 50 cm⁻¹ is raised to that. Vibrations from the clean face are r²SCAN+rVV10's harmonic ones for the same sort of state without the inhibitor, so they leave out any entropy that crowding takes. Estimated vibrations come from a rule of ours, which turns a gas's rigid motions into soft vibrations and is fitted to calculated ones, so their prefactors are only typical ones. On 919 calculated states, most of them outside that fit, it misses the free energy's thermal part by 12% on average (about 13-fold in a rate at 280 °C), and by far more with bulky ligands, so it's shifted to match a like calculated state where there is one. Every site is taken to cover 0.2 nm², to match the calculated one, to ignore its neighbours and to trap each molecule that strikes it while it's empty. Desorption follows from that by detailed balance. “At once” marks a constant over kT/h, about 10¹³ s⁻¹, where this theory fails and no spread is given. A reaction's rate is how fast an unreacted site is converted for good, if that were its only reaction. A product can fall back until its by-product leaves, or until a further step uses it up, which is assumed to take a second. Only the time that a site spends unreacted is counted, so a rate can exceed that step's. A layer's group that leaves as a molecule counts as lost only once it's in the gas. An H atom that splits off an arriving molecule on a metal is assumed not to return. The rate includes the wait for a molecule, so it can't exceed the collisions, and methods that all reach that limit may still differ on the barrier. Tunnelling, other conformers and a weakly bound molecule's free gliding are left out, so the spread isn't the whole error. These are single steps on an ideal face, and not rates of growth.", "celsius": [150, 250, 350], "pressures_Pa": {"precursor": 10, "inhibitor": 100}}, "surfaces": {"Cu(111)": {"is": "bare Cu(111)", "work_function_eV": {"r²SCAN+rVV10": 4.93}}, "HfO₂": {"is": "amorphous HfO₂ with 6.7 OH per nm²", "note": "This is one patch of 1.2 nm² of one glass, whose sites differ from each other and from other patches'.", "slab's_band_edges_from_the_vacuum_eV": {"r²SCAN+rVV10": {"highest_filled": -5.69, "lowest_empty": -1.4}, "HSE06-D3(BJ)": {"highest_filled": -6.39, "lowest_empty": -1.07}}}}, "precursor_on_the_clean_surfaces": {"Cu(111)": {"cell": "0.88 nm², 64 atoms before the gas, 4×4 k-points and 510 eV", "whole_molecule": {"held_by": "4 bonds between its Hf and the face's Cu and 3 bonds between its Cl and the face's Cu", "shortest_distances_Å": {"its Hf to the face's Cu": 2.51, "its Cl to the face's Cu": 2.43}, "its_most_stretched_bond": "Hf–Cl, by 8%", "bader_charge_of_the_bound_molecule_e": -0.3, "binding_energy_eV": {"r²SCAN+rVV10": -1.24, "rev-vdW-DF2": -0.72, "optB88-vdW": -0.78, "spread": "0.52 eV (42%)"}, "vibrations": "calculated", "desorption": {"log10_prefactor_per_second_at_250_C": 16.5, "log10_rate_constant_per_second": {"r²SCAN+rVV10": [3.0, 5.6, 7.4], "rev-vdW-DF2": [9.2, 10.6, 11.6], "optB88-vdW": [8.5, 10.1, 11.1], "spread": [6.2, 5.0, 4.2]}}}, "fastest_reaction_by_r²SCAN+rVV10_at_250_C": {"equation": "HfCl₄ → HfCl₃* + Cl*", "doubts": ["Some of these results are doubtful; see the notes after them."], "sort": "scission of its Hf–Cl bond", "lengths_at_its_top_Å": {"Hf–Cl, parting": 2.95}, "bader_charge_of_the_gas's_atoms_at_its_end_e": -0.21, "reaction_energy_eV": {"r²SCAN+rVV10": -1.19, "rev-vdW-DF2": -0.71, "optB88-vdW": -0.77, "spread": "0.48 eV (40%)"}, "vibrations": "calculated", "log10_prefactor_per_second_at_250_C": 12.8, "notes_on_the_results": {"doubts": ["By r²SCAN+rVV10 at 250 °C its product mostly falls back, so its rate rests on the assumed further step, and would be higher if that is quicker, as when its parts move apart on the metal or one of them desorbs."]}}}, "HfO₂": {"cell": "1.19 nm², 105 atoms before the gas, 1×1 k-points and 540 eV", "whole_molecule": {"held_by": "2 bonds between its Hf and the face's O, 1 bond between its Cl and the face's Hf and 2 hydrogen bonds between its Cl and the face's H", "shortest_distances_Å": {"its Hf to the face's O": 2.13, "its Cl to the face's Hf": 2.75, "its Cl to the face's H": 2.24}, "its_most_stretched_bond": "Hf–Cl, by 9%", "bader_charge_of_the_bound_molecule_e": -0.12, "binding_energy_eV": {"r²SCAN+rVV10": -2.85, "rev-vdW-DF2": -2.36, "optB88-vdW": -2.59, "HSE06-D3(BJ)": -3.03, "ωB97M-V": -3.01, "spread": "0.67 eV (24%)"}, "vibrations": "calculated", "desorption": {"log10_prefactor_per_second_at_250_C": 17.6, "log10_rate_constant_per_second": {"r²SCAN+rVV10": [-15.0, -8.7, -4.5], "rev-vdW-DF2": [-9.2, -4.1, -0.6], "optB88-vdW": [-11.9, -6.3, -2.5], "HSE06-D3(BJ)": [-17.2, -10.5, -6.0], "ωB97M-V": [-16.9, -10.3, -5.9], "spread": [8.0, 6.4, 5.4]}}}, "fastest_reaction_by_r²SCAN+rVV10_at_250_C": {"equation": "O–H* + HfCl₄ → O–HfCl₃* + HCl", "sort": "exchange of its Cl with the face's O–H", "lengths_at_its_top_Å": {"O–H, parting": 1.39, "H–Cl, forming": 1.43, "Hf–O, forming": 1.88}, "reaction_energy_with_the_by_product_in_the_gas_eV": {"r²SCAN+rVV10": -1.53, "rev-vdW-DF2": -1.23, "optB88-vdW": -1.38, "HSE06-D3(BJ)": -1.68, "ωB97M-V": -1.65, "spread": "0.45 eV (29%)"}, "desorption_barrier_of_the_by_product_eV": {"r²SCAN+rVV10": 0.39, "rev-vdW-DF2": 0.37, "optB88-vdW": 0.41, "HSE06-D3(BJ)": 0.42, "ωB97M-V": 0.34, "spread": "0.08 eV (21%)"}, "vibrations": "calculated", "log10_prefactor_per_second_at_250_C": 12.5}, "other_reactions": [{"equation": "HfCl₄ → HfCl₃* + Cl*", "r²SCAN+rVV10": {"reaction_energy_eV": -2.65}, "notes_on_the_results": {"doubts": ["At 250 °C its product mostly falls back."]}}]}}, "inhibitor_on_the_clean_surfaces": {"Cu(111)": {"cell": "0.88 nm², 64 atoms before the gas, 4×4 k-points and 510 eV", "whole_molecule": {"held_by": "2 bonds between its S and the face's Cu", "shortest_distances_Å": {"its S to the face's Cu": 2.34}, "bader_charge_of_the_bound_molecule_e": 0.1, "binding_energy_eV": {"r²SCAN+rVV10": -1.23, "rev-vdW-DF2": -0.94, "optB88-vdW": -0.96, "spread": "0.29 eV (24%)"}, "vibrations": "calculated", "desorption": {"log10_prefactor_per_second_at_250_C": 17.1, "log10_rate_constant_per_second": {"r²SCAN+rVV10": [3.6, 6.2, 7.9], "rev-vdW-DF2": [7.0, 9.0, 10.3], "optB88-vdW": [6.8, 8.8, 10.1], "spread": [3.4, 2.8, 2.4]}}}, "fastest_reaction_by_r²SCAN+rVV10_at_250_C": {"equation": "ethanedithiol → C₂H₅S₂* + H*, by S–H scission", "doubts": ["Some of these results are doubtful; see the notes after them."], "sort": "scission of its S–H bond", "lengths_at_its_top_Å": {"S–H, parting": 1.76}, "bader_charge_of_the_gas's_atoms_at_its_end_e": -0.64, "reaction_energy_eV": {"r²SCAN+rVV10": -2.18, "rev-vdW-DF2": -1.64, "optB88-vdW": -1.6, "spread": "0.58 eV (27%)"}, "vibrations": "calculated", "log10_prefactor_per_second_at_250_C": 12.8, "notes_on_the_results": {"doubts": ["Its reaction energy is that of a lower form of the product, to which no way was calculated."]}}, "other_reactions": [{"equation": "ethanedithiol → HS* + C₂H₄* + HS*, in which further bonds part too", "r²SCAN+rVV10": {"reaction_energy_eV": -2.58}, "notes_on_the_results": {"doubts": ["Bonds other than its own changed too, and the energies include that."]}}]}, "HfO₂": {"cell": "1.19 nm², 105 atoms before the gas, 1×1 k-points and 540 eV", "whole_molecule": {"held_by": "1 bond between its S and the face's Hf, 1 hydrogen bond between its S and the face's H and 1 hydrogen bond between its H and the face's O", "shortest_distances_Å": {"its S to the face's Hf": 2.93, "its S to the face's H": 2.33, "its H to the face's O": 2.0}, "bader_charge_of_the_bound_molecule_e": 0.05, "binding_energy_eV": {"r²SCAN+rVV10": -1.2, "rev-vdW-DF2": -1.08, "optB88-vdW": -1.27, "HSE06-D3(BJ)": -1.38, "ωB97M-V": -1.21, "spread": "0.30 eV (25%)"}, "vibrations": "calculated", "desorption": {"log10_prefactor_per_second_at_250_C": 17.3, "log10_rate_constant_per_second": {"r²SCAN+rVV10": [6.9, 8.5], "rev-vdW-DF2": [5.8, 8.0, 9.5], "optB88-vdW": [3.5, 6.1, 7.9], "HSE06-D3(BJ)": [2.2, 5.1, 7.0], "ωB97M-V": [4.2, 6.8, 8.4]}}}, "fastest_reaction_by_r²SCAN+rVV10_at_250_C": {"equation": "OH* + ethanedithiol → C₂H₅S₂* + H₂O", "sort": "condensation of its S–H with the face's O–H group", "lengths_at_its_top_Å": {"S–H, parting": 1.6, "H–O, forming": 1.26, "Hf–S, forming": 2.77}, "reaction_energy_with_the_by_product_in_the_gas_eV": {"r²SCAN+rVV10": -0.25, "rev-vdW-DF2": -0.18, "optB88-vdW": -0.25, "HSE06-D3(BJ)": -0.46, "ωB97M-V": -0.25, "spread": "0.28 eV (112%)"}, "vibrations": "calculated", "log10_prefactor_per_second_at_250_C": 12.5, "notes_on_the_results": {"doubts": ["A path with a saddle 0.20 eV lower was passed over, for its poorer product or its other stages."]}}, "other_reactions": [{"equation": "ethanedithiol → C₂H₅S₂* + H*, by S–H scission", "r²SCAN+rVV10": {"reaction_energy_eV": -0.93}, "notes_on_the_results": {"doubts": ["At 250 °C its product mostly falls back."]}}]}}, "inhibitor_layers": {"Cu(111)": {"form": "a layer of C₂H₅S₂ from ethanedithiol, held by S–Cu bonds (ethanedithiol → C₂H₅S₂* + ½ H₂)", "molecules_in_the_cell": 9, "molecules_per_nm2": 6.1, "height_Å": 6.1, "bonds_to_the_face": {"S–Cu": {"for_each_molecule": 3.0, "mean_Å": 2.31}}, "share_of_the_face_hidden_from_above": 0.98, "widest_opening_from_above_Å": 0.4, "widest_opening_with_one_missing_Å": 2.8, "energy_of_adding_the_first_eV": {"r²SCAN+rVV10": -1.85, "rev-vdW-DF2": -1.48, "optB88-vdW": -1.5, "spread": "0.37 eV (20%)"}, "loss_by_heat": {"equation": "C₂H₅S₂* → C₂H₅S* + S*", "doubts": ["Some of these results are doubtful; see the notes after them."], "reaction_energy_eV": {"r²SCAN+rVV10": 0.8, "rev-vdW-DF2": 0.68, "optB88-vdW": 0.57, "spread": "0.23 eV (29%)"}, "vibrations": "calculated and estimated", "log10_rate_of_crossing_its_top_per_molecule_per_second": {"r²SCAN+rVV10": [-1.4, 1.4, 3.3], "rev-vdW-DF2": [0.7, 3.1, 4.7], "optB88-vdW": [1.8, 4.0, 5.5], "spread": [3.2, 2.6, 2.2]}, "notes_on_the_results": {"doubts": ["By r²SCAN+rVV10 at 250 °C its product mostly falls back, so its rate of crossing is an upper limit on its decomposing by this path.", "In C₂H₅S₂* → C₂H₅S* + S* nothing was followed to the gas. Its products lie where the path ended, which may be far above their lowest places. So the molecule may decompose nearly as fast as it crosses that top.", "The layer is crowded, in that its weakest molecule gains 0.3 eV less than a lone one in r²SCAN+rVV10. Any one molecule's loss can relieve that, so a fast loss may only thin the layer.", "At the top of C₂H₅S₂* → C₂H₅S* + S* one of the face's Cu atoms is pulled 1.6 Å out of it. The top's energy includes that, so it isn't the reaction's on a flat face."]}}}, "HfO₂": {"form": "a layer of C₂H₅S₂ from ethanedithiol, held by S–Hf bonds, in place of some of the face's OH (ethanedithiol + OH* → C₂H₅S₂* + H₂O)", "molecules_in_the_cell": 4, "molecules_per_nm2": 3.3, "height_Å": 2.9, "bonds_to_the_face": {"S–Hf": {"for_each_molecule": 2.0, "mean_Å": 2.66}}, "share_of_the_face_hidden_from_above": 0.84, "widest_opening_from_above_Å": 2.3, "widest_opening_with_one_missing_Å": 4.2, "face's_protons_left_in_the_cell": {"O–H": 5}, "energy_of_adding_the_first_eV": {"r²SCAN+rVV10": -0.24, "rev-vdW-DF2": -0.18, "optB88-vdW": -0.26, "HSE06-D3(BJ)": -0.46, "ωB97M-V": -0.26, "spread": "0.28 eV (117%)"}, "loss_by_heat": {"equation": "C₂H₅S₂* + H* → ethanedithiol", "doubts": ["Some of these results are doubtful; see the notes after them."], "note": "In r²SCAN+rVV10 its top is crossed far faster than this, and the rate is set by the escape of what leaves.", "reaction_energy_with_the_by_product_adsorbed_eV": {"r²SCAN+rVV10": 0.65, "rev-vdW-DF2": 0.56, "HSE06-D3(BJ)": 0.72, "ωB97M-V": 0.58}, "reaction_energy_with_the_by_product_in_the_gas_eV": {"r²SCAN+rVV10": 1.84, "rev-vdW-DF2": 1.61, "optB88-vdW": 1.76, "HSE06-D3(BJ)": 2.08, "ωB97M-V": 1.84, "spread": "0.47 eV (26%)"}, "vibrations": "calculated", "log10_rate_per_molecule_per_second": {"r²SCAN+rVV10": [-2.0, 1.8], "rev-vdW-DF2": [0.7, 4.0, 6.3], "optB88-vdW": [-1.0, 2.6, 5.1], "HSE06-D3(BJ)": [-5.0, -0.5, 2.4], "ωB97M-V": [-2.0, 1.9]}, "notes_on_the_results": {"doubts": ["The layer is crowded, in that its weakest molecule gains 0.5 eV less than a lone one in r²SCAN+rVV10. Any one molecule's loss can relieve that, so a fast loss may only thin the layer."]}}, "notes_on_the_results": {"doubts": ["At 200 °C, with the inhibitor at 100 Pa and what it gives off at 0.1 Pa, this layer's free energy is about 0.3 eV a cell above that of a layer of 3 molecules, by r²SCAN+rVV10 and a lone molecule's thermal terms. So it would fill only with more of the inhibitor, or less of that gas."]}}}, "precursor_on_a_full_layer": {"Cu(111)": {"note": "These take the layer as given, though r²SCAN+rVV10 doesn't show it to stay at 250 or 350 °C.", "cell": "1.48 nm², with 189 atoms in the slab and its layer, 2×2 k-points and a cutoff of 510 eV", "not_searched": ["The products of scission of its Hf–Cl bond didn't keep their bonds as DFT relaxed them."], "whole_molecule": {"held_by": "bonding of its Hf to an inhibitor's S and hydrogen bonding of its Cl to an inhibitor's H", "shortest_distances_Å": {"its Cl to an inhibitor's H": 2.54, "its Hf to an inhibitor's S": 2.83}, "height_of_its_Hf_above_the_undisturbed_layer's_highest_heavy_atom_Å": 2.5, "bader_charge_of_the_bound_molecule_e": -0.07, "binding_energy_eV": {"r²SCAN+rVV10": -0.72, "rev-vdW-DF2": -0.65, "optB88-vdW": -0.82, "spread": "0.17 eV (24%)"}, "vibrations": "estimated", "desorption": {"log10_prefactor_per_second_at_250_C": 16.8, "log10_rate_constant_per_second": {"r²SCAN+rVV10": [9.0, 10.5, 11.5], "rev-vdW-DF2": [9.9, 11.2, 12.1], "optB88-vdW": [7.8, 9.6, 10.7], "spread": [2.1, 1.6, 1.4]}}}}, "HfO₂": {"note": "These take the layer as given, though r²SCAN+rVV10 doesn't show it to stay at 250 or 350 °C.", "cell": "1.19 nm², with 133 atoms in the slab and its layer, 1×1 k-points and a cutoff of 540 eV", "whole_molecule": {"held_by": "bonding of its Hf to an inhibitor's S", "shortest_distances_Å": {"its Hf to an inhibitor's S": 2.79}, "height_of_its_Hf_above_the_undisturbed_layer's_highest_heavy_atom_Å": 0.9, "bader_charge_of_the_bound_molecule_e": -0.16, "binding_energy_eV": {"r²SCAN+rVV10": -1.14, "rev-vdW-DF2": -1.0, "optB88-vdW": -1.2, "HSE06-D3(BJ)": -1.27, "ωB97M-V": -1.26, "spread": "0.27 eV (24%)"}, "vibrations": "estimated", "desorption": {"log10_prefactor_per_second_at_250_C": 18.2, "log10_rate_constant_per_second": {"r²SCAN+rVV10": [4.8, 7.4, 9.1], "rev-vdW-DF2": [6.5, 8.8, 10.3], "optB88-vdW": [4.0, 6.8, 8.6], "HSE06-D3(BJ)": [3.2, 6.1, 8.0], "ωB97M-V": [3.3, 6.2, 8.1], "spread": [3.3, 2.7, 2.3]}}}, "fastest_reaction_by_r²SCAN+rVV10_at_250_C": {"equation": "[C₂H₅S₂]* + HfCl₄ → Cl* + [C₂H₅S₂]HfCl₃, where the inhibitor's group is in square brackets", "doubts": ["Some of these results are doubtful; see the notes after them."], "sort": "an attack at the S that anchors the inhibitor, with a ligand going to the face's Hf", "lengths_at_its_top_Å": {"Hf–Cl, parting": 2.52, "Hf–S, forming": 3.57, "Cl–Hf, forming": 3.37}, "reaction_energy_with_the_by_product_in_the_gas_eV": {"r²SCAN+rVV10": -0.01, "rev-vdW-DF2": -0.01, "optB88-vdW": 0.07, "HSE06-D3(BJ)": 0.16, "ωB97M-V": 0.05, "spread": "0.17 eV"}, "desorption_barrier_of_the_by_product_eV": {"r²SCAN+rVV10": 1.2, "rev-vdW-DF2": 1.02, "optB88-vdW": 1.28, "HSE06-D3(BJ)": 1.6, "ωB97M-V": 1.48, "spread": "0.58 eV (48%)"}, "vibrations": "estimated", "log10_prefactor_per_second_at_250_C": 13.1, "notes_on_the_results": {"doubts": ["Its saddle wasn't followed down to the reactants and the products.", "Its saddle is so flat that the precursor's and the reacting atoms' vibrations show no unstable mode, so it may be only a shoulder."]}}, "other_reactions": [{"equation": "O–H* + HfCl₄ → O–HfCl₃* + HCl", "doubts": ["Some of these results are doubtful; see the notes after them."], "r²SCAN+rVV10": {"reaction_energy_with_the_by_product_in_the_gas_eV": -0.56}, "notes_on_the_results": {"doubts": ["Its saddle wasn't followed down to the reactants and the products."]}}, {"equation": "HfCl₄ → HfCl₃* + Cl*", "r²SCAN+rVV10": {"reaction_energy_eV": -0.59}, "notes_on_the_results": {"doubts": ["At 250 °C its product mostly falls back."]}}]}}, "precursor_on_a_layer_with_one_molecule_missing": {"Cu(111)": {"note": "These take the layer as given, though r²SCAN+rVV10 doesn't show it to stay at 250 or 350 °C.", "cell": "1.48 nm², with 180 atoms in the slab and its layer, 2×2 k-points and a cutoff of 510 eV", "whole_molecule": {"held_by": "bonding of its Hf to an inhibitor's S", "shortest_distances_Å": {"its Hf to an inhibitor's S": 2.82}, "height_of_its_Hf_above_the_undisturbed_layer's_highest_heavy_atom_Å": 1.6, "bader_charge_of_the_bound_molecule_e": -0.15, "binding_energy_eV": {"r²SCAN+rVV10": -1.25, "rev-vdW-DF2": -1.1, "optB88-vdW": -1.27, "spread": "0.17 eV (14%)"}, "vibrations": "estimated", "desorption": {"log10_prefactor_per_second_at_250_C": 16.8, "log10_rate_constant_per_second": {"r²SCAN+rVV10": [2.7, 5.4, 7.2], "rev-vdW-DF2": [6.8, 8.4], "optB88-vdW": [2.5, 5.2, 7.1]}}}, "other_reactions": [{"equation": "HfCl₄ → HfCl₃* + Cl*", "doubts": ["Some of these results are doubtful; see the notes after them."], "r²SCAN+rVV10": {"reaction_energy_eV": 0.71}, "notes_on_the_results": {"doubts": ["At 250 °C its product mostly falls back.", "Its saddle wasn't followed down to the reactants and the products.", "The search met a form of the layer that lies 0.26 eV below the one that it was given, and its energies count from that.", "The search drew one of the face's own Cu atoms 2.3 Å up, and the energies include that. No barrier to that was calculated.", "The search drew one of the face's own Cu atoms 2.3 Å up in the products, and the energies include that. No barrier to that was calculated."]}}], "notes_on_the_results": {"doubts": ["The search met a form of the layer that lies 0.26 eV below the one that it was given, and its energies count from that."]}}, "HfO₂": {"note": "These take the layer as given, though r²SCAN+rVV10 doesn't show it to stay at 250 or 350 °C.", "cell": "1.19 nm², with 126 atoms in the slab and its layer, 1×1 k-points and a cutoff of 540 eV", "whole_molecule": {"held_by": "bonding of its Hf to an inhibitor's S, bonding of its Hf to the face's O, bonding of its Cl to the face's Hf and hydrogen bonding of its Cl to the face's H", "shortest_distances_Å": {"its Cl to the face's Hf": 2.79, "its Hf to the face's O": 2.29, "its Hf to an inhibitor's S": 2.68}, "height_of_its_Hf_above_the_undisturbed_layer's_highest_heavy_atom_Å": -0.3, "bader_charge_of_the_bound_molecule_e": -0.14, "binding_energy_eV": {"r²SCAN+rVV10": -1.29, "rev-vdW-DF2": -1.07, "optB88-vdW": -1.32, "HSE06-D3(BJ)": -1.54, "ωB97M-V": -1.55, "spread": "0.48 eV (37%)"}, "vibrations": "estimated", "desorption": {"log10_prefactor_per_second_at_250_C": 17.7, "log10_rate_constant_per_second": {"r²SCAN+rVV10": [2.1, 5.1, 7.1], "rev-vdW-DF2": [4.7, 7.2, 8.9], "optB88-vdW": [1.7, 4.8, 6.8], "HSE06-D3(BJ)": [-0.9, 2.6, 5.0], "ωB97M-V": [-1.0, 2.6, 5.0], "spread": [5.7, 3.9]}}}, "fastest_reaction_by_r²SCAN+rVV10_at_250_C": {"equation": "O–H* + HfCl₄ → O–HfCl₃* + HCl", "doubts": ["Some of these results are doubtful; see the notes after them."], "sort": "exchange of its Cl with the face's O–H", "lengths_at_its_top_Å": {"O–H, parting": 1.42, "H–Cl, forming": 1.44, "Hf–O, forming": 2.16}, "reaction_energy_with_the_by_product_in_the_gas_eV": {"r²SCAN+rVV10": -0.53, "rev-vdW-DF2": -0.47, "optB88-vdW": -0.65, "HSE06-D3(BJ)": -0.82, "ωB97M-V": -0.72, "spread": "0.35 eV (66%)"}, "vibrations": "calculated and from the clean face and estimated", "log10_prefactor_per_second_at_250_C": 13.1, "notes_on_the_results": {"doubts": ["Its saddle wasn't followed down to the reactants and the products.", "In the learned potential its products didn't keep the equation's bonds while they lay together on the surface, so only their energy apart is given."]}}, "other_reactions": [{"equation": "[C₂H₄S₂]H* + HfCl₄ → [C₂H₄S₂]HfCl₃* + HCl, where the inhibitor's group is in square brackets", "r²SCAN+rVV10": {"reaction_energy_with_the_by_product_in_the_gas_eV": -0.07}}]}}, "comparison": {"about": "These are calculated steps on ideal slabs, and no forecast of whether or where a film grows, even where the methods agree. A rule that we built on such steps called 22 of 50 published cases of selective deposition rightly (44%), where always saying “no selectivity” gets 25. What follows comes from the same states as the rates above. The precursor's uptake is how often an empty site gains it for at least a second. Where the bound molecule stays that long, every collision is assumed to count, less any that a calculated saddle before that state turns back. Otherwise it's the collisions times the chance of its likeliest reaction that leaves its central atom there. It has a range where a product can fall back or carry that atom off, or where the whole molecule, if it ignored its neighbours, would fill most sites but leaves within a second, as the further step that uses that state up takes a second or no time. Where r²SCAN+rVV10 has a by-product leave within that second, its calculated exit is the further step, and gives no range. By our own criterion the inhibitor stays where a lone molecule takes the layer's form within 100 s at 100 Pa, and then can't return to the gas within a second. A form that loses an H to a metal, or an acidic one to a bare metallic nitride's N or a metal's adsorbed O (whose hop to the metal is assumed), stays instead unless it's over 0.2 eV uphill in free energy, with that H adsorbed or gone as H₂ at 0.1 Pa, and always where we lack the H's energy. The layer is then taken to be complete, unless heat removes one of its molecules, or takes one over the top of a scission on a metal (other than a β hydrogen's), within a second, which may only thin it, and the precursor then has no rate. Nor has it where a form that wouldn't last crosses such a top, or loses one of two fragments other than H, sooner than it returns to the gas. Otherwise, where no form stays the surface is taken to be clean, though a few molecules may still break there, and where only another form does, whose layer wasn't calculated, the precursor has no rate. A layer is full by our own cut-off on what a further molecule gains, and a missing molecule's site is as it was before the inhibitor came. Further bonds, cross-links and reactions of a molecule's leftover ligands are left out, and only a few sorts of loss were searched. A form that has given off a by-product is assumed not to return, though on a hydroxylated oxide it might, by taking a neighbouring OH's proton.", "the_inhibitor's_fate": {"Cu(111)": {"r²SCAN+rVV10": ["stays", "thins or decomposes", "thins or decomposes"], "rev-vdW-DF2": ["thins or decomposes", "thins or decomposes", "thins or decomposes"], "optB88-vdW": ["thins or decomposes", "thins or decomposes", "thins or decomposes"]}, "HfO₂": {"rev-vdW-DF2": ["thins or decomposes", "thins or decomposes", "thins or decomposes"], "optB88-vdW": ["stays", "thins or decomposes", "thins or decomposes"], "ωB97M-V": ["stays but may not fill its layer", "thins or decomposes", "thins or decomposes"]}}, "log10_of_the_precursor's_uptake_on_Cu(111)_over_that_on_HfO₂": {"without the inhibitor": {"r²SCAN+rVV10": ["-3.0 to 0.0", "-5.5 to 0.0", "-7.2 to 0.0"], "rev-vdW-DF2": ["-8.8 to 0.0", "-10.2 to 0.0", "-11.1 to -0.1"], "optB88-vdW": ["-8.1 to 0.0", "-9.6 to 0.0", "-10.6 to 0.0"], "spread": [5.8, 4.7, 3.9]}}, "at_250_C": {"the inhibitor": "By r²SCAN+rVV10, on Cu(111) the inhibitor thins or decomposes, and on HfO₂ it thins or decomposes. On Cu(111) heat breaks up a better-held molecule of the layer in very roughly 10^-1 s (C₂H₅S₂* → C₂H₅S* + S*, +0.8 eV), though its fragments may rejoin. What that leaves can differ from the calculated gap. On HfO₂ heat removes a better-held molecule of the layer in about 10^-2 s (C₂H₅S₂* + H* → ethanedithiol, +1.8 eV), which may only thin it, as it's crowded. What that leaves can differ from the calculated gap. By HSE06-D3(BJ), on HfO₂ it stays.", "without the inhibitor": "By r²SCAN+rVV10, on Cu(111) the precursor is taken up by reacting (HfCl₄ → HfCl₃* + Cl*), at about 10^-1 s⁻¹, or at about 10^4 s⁻¹ if that product, which can fall back, is used up at once. On HfO₂ the precursor binds by 2.8 eV and stays, and is assumed to be taken up at every collision, which is an upper limit, as any barrier on its way in is left out. Its calculated uptake is left undecided between the two by all 3 methods."}}, "run_times": {"about": "Measured hours of all the calculations that this pair draws on, most of which other records share. A card is a GPU.", "programs": ["dft", "dft", "PET-MAD-S 1.6.0", "dft-python", "simple-dftd3 1.7"], "r²SCAN+rVV10": {"core_hours": 1543.35}, "rev-vdW-DF2": {"core_hours": 196.0}, "optB88-vdW": {"core_hours": 185.66}, "HSE06-D3(BJ)": {"core_hours": 184.5, "card_hours": 0.05}, "ωB97M-V": {"core_hours": 599.95, "card_hours": 0.15}, "searches, and other runs": {"core_hours": 637.34, "card_hours": 0.28}}}